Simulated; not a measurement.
{"formula": "Sc2SiO5", "space_group": "I4_1/amd", "property": "dielectric response", "method": {"name": "r²SCAN perturbation theory, at 0 K", "program": "dft", "known_error": "In our tests against measurements, in r²SCAN, electronic permittivities under 5, in transition metals' compounds, were typically 10% off (4 crystals), and static ones under 20 were 4% off (85, mostly measured at room temperature)."}, "notes": ["The indices and the reflectance, at normal incidence, hold well below the gap and above the vibrations, and the polarisability is by Clausius and Mossotti's relation. A single permittivity is a mean over directions, and the single index and the reflectance follow from the mean electronic permittivity. The principal indices are listed lowest first, and the birefringence is their spread.", "Tensors have x along a and y in the plane of a and b, and a Born tensor is that of the atom at its site's listed position, with a row for each direction of the field. An element's sites are numbered in the structure's order.", "The listed frequencies are harmonic, at Γ and transverse, with each degenerate set given once. Stability away from Γ wasn't calculated.", "The remaining notes are on the crystal's structure and ground state.", "The gap in r²SCAN is typically 20 to 30% too narrow, by our tests."], "structure": {"origin_choice": 2, "cell": {"a": 5.586, "c": 12.716}, "sites": [["Sc", "8c", 0, 0, 0], ["Si", "4b", 0, 0.25, 0.375], ["O", "4a", 0, 0.75, 0.125], ["O", "16h", 0, 0.0025, 0.3062]], "relaxed_in": "r²SCAN", "starting_structure": "a calculated one from the Alexandria database"}, "values": {"static_permittivity": 13.2, "electronic_permittivity": 3.5, "ionic_permittivity": 9.72, "refractive_index": 1.87, "principal_refractive_indices": [1.827, 1.89, 1.89], "birefringence": 0.063, "reflectance_below_the_gap": 0.092, "electronic_polarisability_Å3_per_formula_unit": 10.8, "static_permittivity_tensor": [[12.8, 0, 0], [0, 12.8, 0], [0, 0, 14.0]], "electronic_permittivity_tensor": [[3.57, 0, 0], [0, 3.57, 0], [0, 0, 3.34]], "born_charges_e": [{"site": "Sc", "mean": 3.84, "tensor": [[3.34, 0, 0], [0, 4.58, -0.26], [0, -0.36, 3.61]]}, {"site": "Si", "mean": 3.78, "tensor": [[3.96, 0, 0], [0, 3.96, 0], [0, 0, 3.41]]}, {"site": "O1", "mean": -2.59, "tensor": [[-2.07, 0, 0], [0, -2.07, 0], [0, 0, -3.63]]}, {"site": "O2", "mean": -2.22, "tensor": [[-2.14, 0, 0], [0, -2.76, -0.94], [0, -0.96, -1.75]]}], "infrared_active_frequencies_cm-1": [114, 140, 231, 246, 323, 362, 410, 469, 536, 552, 866, 877], "permittivity_that_each_adds": [0.11, 0.4, 2.5, 0.67, 1.17, 3.2, 0.04, 0.82, 0.0, 0.02, 0.19, 0.59], "other_optical_frequencies_cm-1": [130, 163, 173, 223, 289, 293, 320, 332, 338, 401, 406, 433, 456, 520, 533, 576, 591, 898, 913, 932, 966], "highest_polar_longitudinal_frequency_cm-1": 1016}, "measured": ["Measured on Sc2SiO5 (monoclinic C2/c): refractive index 1.84 (single crystal, middle principal value).", "Measured on Sc2SiO5 (monoclinic C2/c): refractive index 1.86 (single crystal, greatest principal value)."], "ground_state": {"method": "r²SCAN", "program": "dft", "energy_above_hull_meV_per_atom": 65, "magnetic_order": "none"}, "notes_on_the_results": {"notes": ["Of the 9.72 that the ions add to the mean permittivity, 3.20 comes from the vibration at 362 cm⁻¹ (kinetic energy 74% O and 25% Sc), 2.50 from that at 231 cm⁻¹ (53% Sc and 40% O) and 1.17 from that at 323 cm⁻¹ (69% O and 25% Sc). The lowest vibration that adds 0.1 or more is at 114 cm⁻¹ (52% O and 47% Sc), and adds 0.11. The polar vibrations' mean frequency, weighted by what each adds and taken over inverse squares, is 276 cm⁻¹.", "The lowest optical vibration's kinetic energy is 52% O and 47% Sc, and the highest one's 72% O and 28% Si.", "The structure's symmetry forbids piezoelectricity.", "The remaining notes are on the crystal's structure and ground state.", "Another structure of this formula, one from the Materials Project in space group C2/c, lies 49 meV per atom below the crystal."]}, "run_times": {"this_property": ["r²SCAN DFPT Γ-point phonons, permittivity and Born charges with their ground state (16 atoms, 75 k-points, further k-points of its own for the field's response): 30 s on 16 vCPUs (AMD EPYC)."]}}